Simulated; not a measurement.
{"formula": "SrSbSe2F", "space_group": "P4/nmm", "property": "orbital make-up of the electronic states", "method": {"name": "r²SCAN+rVV10, with Löwdin's projections of the states", "program": "our DFT code", "known_error": "In our tests on 61 crystals, our DFT code and VASP agreed within 0.05 eV on a centre and 1 point on a share nine times in ten, but another choice of orbitals often changes a share by 10 to 60% of itself, and typically moves a centre by 0.1 eV, or by 0.3 for an early metal's d and 0.7 for a metal's p."}, "notes": ["Our DFT code projects the states on free atoms' orbitals, made orthogonal by Löwdin's method, and our own script averages over energy, so counts and shares are approximate.", "A shell's centre is the mean energy of the middle 80% of its filled states, over all its element's atoms, and its marks are the means around their 10% and 90% points. Its count includes its share of the bonds, so a formally empty shell has one too.", "What a shell has below the lowest energy that is counted, as in the 2s bands of N, O and F, is left out, so its count can be short.", "Energies are from the Fermi level, and states are counted down to −12 eV, or −17 for Sb 5s. A shell may have gaps between its marks, so its centre is a mean and needn't be a level. Weight in a distant band can pull a mark far out, and the centre too.", "Densities of states are of both spins, and are converged to about 5%, except beside narrow peaks and in dips. Those at the Fermi level are averaged over about 0.1 eV, so beside a steep edge they take in its tail.", "The rest of the states lies in shells that aren't named, such as most elements' outer s, or in no orbital, as between the atoms. Most metals' empty p shells aren't projected on, so their neighbours' counts and shares take in part of that weight.", "The empty d shell of Sr is projected on for the shares, and not for the counts.", "The d shell of Sr is wide enough to take in part of the neighbours' states, so its weight at the Fermi level can be too high.", "These states are calculated without spin–orbit coupling, which would split Sb 5p and Se 4p.", "The remaining notes are on the crystal's structure and ground state.", "The ground state's two gaps alone don't show whether spin–orbit coupling has inverted the bands."], "caution": "The crystal's structure or ground state is in some doubt; see the notes after the results.", "structure": {"origin_choice": 2, "cell": {"a": 4.082, "c": 14.318}, "sites": [["Sr", "2c", 0.25, 0.25, 0.099], ["Sb", "2c", 0.25, 0.25, 0.633], ["Se", "2c", 0.25, 0.25, 0.3895], ["Se", "2c", 0.25, 0.25, 0.8094], ["F", "2a", 0.75, 0.25, 0]], "relaxed_in": "r²SCAN+rVV10", "starting_structure": "a calculated one from the Materials Project"}, "values": {"filled_shells": {"Sb 5s": {"electrons_per_atom": 1.9, "centre_eV": -9.04, "lower_mark_eV": -13.6, "upper_mark_eV": -2.2}, "Sb 5p": {"electrons_per_atom": 2.2, "centre_eV": -3.81, "lower_mark_eV": -5.4, "upper_mark_eV": -1.8}, "Se 4p": {"electrons_per_atom": 4.7, "centre_eV": -2.58, "lower_mark_eV": -5.4, "upper_mark_eV": -1.2}, "F 2p": {"electrons_per_atom": 5.8, "centre_eV": -5.49, "lower_mark_eV": -6.0, "upper_mark_eV": -4.8}}, "states_at_the_fermi_level_per_eV_per_atom": 0.005, "mean_states_per_eV_per_atom_in_ranges_from_the_fermi_level": {"−1.5 to 0 eV": 0.32, "−0.3 to 0 eV": 0.007, "0 to 0.3 eV": 0.032, "0 to 1.5 eV": 0.15}, "shares_at_the_fermi_level_percent": {"Sb 5p": 47, "Se 4p": 30, "Sb 5s": 9, "Sr 4d": 1, "the rest": 12}, "states_at_the_fermi_level_per_eV_per_atom_of_its_element": {"Sr 4d": 0.0, "Sb 5s": 0.002, "Sb 5p": 0.013, "Se 4p": 0.004, "F 2p": 0.0}}, "ground_state": {"method": "r²SCAN+rVV10", "program": "our DFT code", "energy_above_hull_meV_per_atom": 0, "magnetic_order": "none"}, "notes_on_the_results": {"notes": ["Within 1.5 eV of the Fermi level the density of states, per eV and atom and averaged over about 0.1 eV, is highest (0.93) at the lower end of that range. Unaveraged, it is under 0.002, as in a gap or a very light band, from about −0.13 to +0.13 eV.", "The remaining notes are on the crystal's structure and ground state.", "The ground state's bands, in r²SCAN+rVV10, touch or overlap only slightly, and that functional can close a real gap."]}, "run_times": {"this_property": ["Our DFT code, r²SCAN+rVV10 single point with density of states, 2 runs (10 atoms, 147 k-points, 1,280-point k-mesh for the density of states): 10 to 11 s each on 16 vCPUs (AMD EPYC).", "Of these, the runs added for the analysis of the shells used 2.9 vCPU-minutes.", "Of these, the runs added for the analysis of the Fermi level used 2.7 vCPU-minutes."]}}